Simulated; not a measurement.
{"formula": "KY2CuS4", "space_group": "Cmcm", "property": "Seebeck coefficient against doping and temperature", "of": {"carriers": "holes"}, "method": {"name": "Boltzmann equation at a constant relaxation time, on r²SCAN's bands with spin–orbit coupling", "program": "The DFT code and BoltzTraP2 26.3.1", "known_error": "In our only tests with gaps over 1 eV in r²SCAN, on three oxides and TiCoSb, whose gaps reach 2.2 eV, it fell short of all 14 measured coefficients, typically by a third. Our checks add no k-points between the lines that a note describes, so a value can occasionally be off by several times what they show, above all where many bands cross near an edge, as in a supercell."}, "notes": ["Each mass is that of one parabolic band with as many holes and the same conductivity or Seebeck coefficient. Those are of the holes alone, and count the undoped crystal's own among them.", "While one sign of carrier conducts, the coefficient depends on how the relaxation time changes with energy, and not on its length. The second set of values has scattering in proportion to the density of states, which in doped crystals missed measurements by more, nearly always falling short, and sometimes had the wrong sign.", "Doping only moves the Fermi level in the static crystal's bands, which is crude at 10²¹ per cm³. Phonon drag and polarons are left out, and whether the crystal can be so doped or so heated isn't calculated.", "The remaining notes are on the crystal's structure and ground state.", "r²SCAN puts Cu's and Ag's filled d levels too high, so such a compound's gap is typically 0.6 to 1.1 eV too narrow, and can close."], "caution": "Some of these results are doubtful; see the notes after them.", "structure": {"cell": {"a": 3.951, "b": 13.459, "c": 13.687}, "sites": [["K", "4c", 0, 0.1089, 0.25], ["Y", "8f", 0, 0.3655, 0.0627], ["Cu", "4c", 0, 0.8371, 0.25], ["S", "4a", 0, 0, 0], ["S", "4c", 0, 0.4304, 0.25], ["S", "8f", 0, 0.2631, 0.6117]], "relaxed_in": "r²SCAN", "starting_structure": "a measured one from the Crystallography Open Database"}, "values": {"net_doping_per_cm3": [1e+18, 1e+19, 1e+20, 1e+21], "seebeck_coefficient_microvolt_per_K": {"300 K": [539, 343, 165, 53], "600 K": [654, 457, 266, 122], "900 K": [670, 533, 339, 171]}, "seebeck_coefficient_with_scattering_by_density_of_states_microvolt_per_K": {"300 K": [469, 273, 98, -21], "600 K": [571, 374, 183, 36], "900 K": [501, 444, 251, 92]}, "seebeck_coefficient_by_axis_microvolt_per_K": {"a": {"300 K": [542, 347, 170, 61], "600 K": [664, 466, 276, 132], "900 K": [686, 543, 349, 178]}, "b": {"300 K": [491, 294, 104, 58], "600 K": [586, 388, 196, 73], "900 K": [228, 457, 270, 114]}, "c": {"300 K": [538, 342, null, null], "600 K": [null, null, null, null], "900 K": [null, null, null, null]}}, "conductivity_over_relaxation_time_1e18_per_ohm_m_s": {"300 K": [0.027, 0.27, 2.5, 14], "600 K": [0.019, 0.19, 1.8, 12], "900 K": [0.014, 0.14, 1.3, 11]}, "conductivity_over_relaxation_time_by_axis_1e18_per_ohm_m_s": {"a": {"300 K": [0.06, 0.6, 5.5, 34], "600 K": [0.044, 0.43, 4.1, 30], "900 K": [0.035, 0.34, 3.3, 28]}, "b": {"300 K": [0.0044, 0.042, 0.31, 0.62], "600 K": [0.0018, 0.018, 0.15, 0.6], "900 K": [0.0013, 0.0097, 0.089, 0.51]}, "c": {"300 K": [0.017, 0.17, null, null], "600 K": [null, null, null, null], "900 K": [null, null, null, null]}}, "undoped_seebeck_coefficient_microvolt_per_K": {"600 K": -397, "900 K": -358}, "undoped_seebeck_coefficient_with_scattering_by_density_of_states_microvolt_per_K": {"600 K": -717, "900 K": -582}, "undoped_seebeck_coefficient_by_axis_microvolt_per_K": {"a": {"600 K": -341, "900 K": -316}, "b": {"600 K": -1017, "900 K": -749}, "c": {"600 K": null, "900 K": null}}, "undoped_conductivity_over_relaxation_time_1e18_per_ohm_m_s": {"600 K": 7e-05, "900 K": 0.006}, "undoped_conductivity_over_relaxation_time_by_axis_1e18_per_ohm_m_s": {"a": {"600 K": 0.00015, "900 K": 0.013}, "b": {"600 K": 3.6e-05, "900 K": 0.0032}, "c": {"600 K": 2.2e-05, "900 K": 0.0015}}, "undoped_carriers_of_each_sign_per_cm3": {"600 K": 1200000000000000.0, "900 K": 1.2e+17}, "fermi_level_below_the_valence_band_top_eV": {"300 K": [-0.1, -0.04, 0.04, 0.17], "600 K": [-0.27, -0.15, -0.02, 0.14], "900 K": [-0.47, -0.29, -0.11, 0.1]}, "conductivity_mass_in_electron_masses": {"300 K": [1.0, 1.0, 1.1, 2.1], "600 K": [1.5, 1.5, 1.6, 2.3], "900 K": [2.0, 2.1, 2.1, 2.6]}, "seebeck_mass_in_electron_masses": {"300 K": [1.4, 1.4, 1.5, 1.8], "600 K": [1.7, 1.7, 1.8, 2.3], "900 K": [2.1, 2.1, 2.2, 2.5]}, "highest_power_factor_over_relaxation_time_1e10_W_per_m_K2_s": {"300 K": 6.8, "600 K": 18, "900 K": 32}, "doping_at_that_power_factor_per_cm3": {"300 K": 1e+20, "600 K": 1e+21, "900 K": 1e+21}, "seebeck_coefficient_at_that_power_factor_microvolt_per_K": {"300 K": 142, "600 K": 122, "900 K": 171}, "gap_of_these_bands_eV": 1.18}, "ground_state": {"method": "r²SCAN", "program": "dft", "energy_above_hull_meV_per_atom": 0, "magnetic_order": "none"}, "notes_on_the_results": {"notes": ["The undoped crystal's own electrons and holes change the coefficient by 10 μV/K or more up to 10¹⁸ per cm³ at 900 K, and the second set's often at heavier doping and lower temperature too. Those values hang on the gap, and on giving electrons and holes the same relaxation time. r²SCAN usually makes a gap too narrow.", "The bands have a gap of 1.18 eV, against a gap of 1.19 eV without spin–orbit coupling.", "The sums count the calculated bands' states within 1.2 eV of the band edges, with BoltzTraP2's limit on the Fermi function's argument (fd._FD_XMAX) set to 60. For the second set, our script finds the mean squared velocity at each energy in bins of 0.005 meV, on up to eight randomly shifted k-meshes.", "BoltzTraP2 interpolated the bands from 228 k-points that symmetry leaves distinct, and misses further points near the edges by about 1 meV. The crystal's lattice planes lie up to 13.7 Å apart, so each k-point near a band edge was put on a line of 12 across the zone, at right angles to those planes. As a check, the sums were repeated with lines of half as many, and with a Fourier series that is smoother from one line to the next, each time with other random shifts. That changes the given tables of Seebeck coefficients and conductivities by 4% or less, with a coefficient's size taken as at least 86 μV/K and at most 500. Any that it changes by over 5%, or doesn't give, is null, as is an axis's coefficient wherever its conductivity is. So is any mass or power factor that rests on one, or itself changes by over 10%, or whose best doping isn't settled.", "The undoped values hang on the gap, and the coefficient above all on the assumption that electrons and holes have the same relaxation time. At 600 K they hold only for a perfect crystal, since a real one's defects can outnumber so few carriers. At 300 K so few carriers cross the gap that they aren't given.", "The values without an axis are for grains of all orientations side by side. It can conduct under 5% as well along b as it does at best, so the coefficient there is of little use, and a few carriers of the other sign can set it.", "The highest power factor is sought among the dopings of 10¹⁷ to 10²¹ per cm³ that give the coefficient the carriers' own sign, and leave the Fermi level within 0.5 eV of the gap. At 600 and 900 K it is still rising at one of those limits."]}, "run_times": {"this_property": ["r²SCAN+SOC single point with band energies, 3 runs (16 atoms, 24 k-points): from 21 s (bands at 40 k-points) to 34 s (bands at 80 k-points) on 16 vCPUs (AMD EPYC), summing to 78 s.", "r²SCAN+SOC single point with band energies (16 atoms, 24 k-points, bands at 112 k-points): 90 s on 16 vCPUs (Intel Xeon).", "BoltzTraP2, band interpolation and Boltzmann transport, 3 runs (16 atoms, 10 bands): from 7 s (228 irreducible k-points) to 9 s (153 irreducible k-points) on 4 vCPUs (AMD EPYC), summing to 25 s.", "Together these used 46 vCPU-minutes."]}}